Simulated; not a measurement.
{"formula": "Cs4PbBr6", "space_group": "R-3c", "property": "relaxed structure and ground state", "method": {"name": "RPBE", "program": "dft", "in_general": "The crystal is relaxed with density functional theory in a plane-wave PAW code, using RPBE, a GGA functional, with spin. DFT starts from a learned potential's guess (PET-MAD or PET-OMat) where that lies near the starting structure, and from the starting structure too where the guess goes far. A few collinear magnetic orders are tried wherever a moment survives, and the relaxation keeps the starting symmetry unless such an order lowers it. All this is at 0 K, for perfectly ordered crystals, without zero-point energy, spin–orbit coupling, a Hubbard U or long-range dispersion forces.", "caveats": ["Spin–orbit coupling, which is left out, may narrow this gap. In our tests on 186 insulators with lead, pooled over methods from PBE and r²SCAN to hybrids and G₀W₀, it took 0.3 eV off the gap in the median, and up to 1.4."]}, "structure": {"cell": {"a": 14.66, "c": 18.075}, "sites": [["Cs", "6a", 0, 0, 0.25], ["Cs", "18e", 0.3756, 0, 0.25], ["Pb", "6b", 0, 0, 0], ["Br", "36f", 0.0306, 0.187, 0.3999]], "relaxed_in": "RPBE", "starting_structure": "a measured one from the Crystallography Open Database", "before_relaxation": {"space_group": "R-3c", "cell": {"a": 13.722, "c": 17.299}, "sites": [["Cs", "6a", 0, 0, 0.25], ["Cs", "18e", 0.3751, 0, 0.25], ["Pb", "6b", 0, 0, 0], ["Br", "36f", 0.029, 0.1926, 0.3985]]}}, "values": {"volume_Å3_per_atom": 50.98, "density_g_per_cm3": 3.61, "formation_energy_eV_per_atom": -1.597, "band_gap_eV": 4.02, "least_direct_gap_eV": 4.04, "magnetic_order": "none"}, "measured": ["Measured at an unlisted temperature: a = 13.722 Å and c = 17.299 Å (Chemistry of Materials, 2017; COD 4002857). The relaxed volume is 19.3% larger. In the measured cell, the relaxed fractional coordinates put every atom within 0.10 Å of its measured place."], "notes_on_the_results": {"notes": ["Relaxed Cs₄PbBr₆: space group R-3c, 22 atoms in the primitive cell, 50.98 Å³ per atom, 3.61 g/cm³", "Neighbours: Cs1 has 6 Br at 3.72 Å [distorted CsBr₆ trigonal prism]. Cs2 has 8 Br at 3.91 to 4.10 Å. Pb has 6 Br at 3.12 Å [PbBr₆ octahedron]. Br has 1 Pb at 3.12 Å and 5 Cs at 3.72 to 4.10 Å.", "Formation energy: −1.597 eV per atom, from bcc Cs (space group Im-3m), fcc Pb (space group Fm-3m) and solid Br₂ (space group Cmce).", "Magnetism: no moments survive from a start with parallel spins.", "Band gap (RPBE): 4.02 eV, indirect, from the zone-boundary point k = (0, 0, 1.5) to Γ. The least direct gap is 4.04 eV, at a point near k = (0, 0.91, 0.34). Spin–orbit coupling, which is left out, may narrow this gap. In our tests on 186 insulators with lead, pooled over methods from PBE and r²SCAN to hybrids and G₀W₀, it took 0.3 eV off the gap in the median, and up to 1.4. Here k is in the reciprocal axes of the conventional cell."]}, "run_times": {"this_calculation": ["The learned potential PET-MAD, first guess at the structure, which DFT may not use (22 atoms): 13 s on 4 vCPUs (AMD EPYC).", "RPBE single point (22 atoms, 3×3×3 k-mesh, spin-polarised): 61 s on 4 vCPUs (Intel Xeon).", "RPBE relaxation, 2 runs (22 atoms): 14 s (50 k-points, 2 steps) and 15 s (3×3×3 k-mesh, 7 steps) on 16 vCPUs.", "RPBE single point with band energies, 3 runs (22 atoms, 3×3×3 k-mesh): from 9 s (bands at 11 k-points) to 18 s (bands at 24 k-points) on 16 vCPUs (Intel Xeon), summing to 43 s.", "Together these used 24 vCPU-minutes."]}}